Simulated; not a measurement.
{"formula": "Hf3Ti2Sb3", "space_group": "P6_3/mcm", "property": "optical response and colour of a metal", "method": {"name": "r²SCAN", "program": "dft", "known_error": "In our tests on 21 metals, its reflectance near 633 nm missed the measured one by 4 percentage points in the median, but by 19 to 28 in copper, TiN and AuAl₂, and in an earlier test by 38 in VN."}, "notes": ["The spectrum is that of independent particles, without local fields or spin–orbit coupling. The free electrons' damping isn't calculated, but taken as 0.1 eV. The transitions between bands are smeared by 0.1 eV, and their lifetimes, which would smooth peaks and dips, are left out.", "A reflectance is a flat surface's at normal incidence, and the colour is that of its mirror reflection in daylight. They and ε are means over polarisations. The film is free-standing and has that mean ε, and the sunlight is AM1.5G. The sphere is far smaller than the wavelength, and a value for a range is a mean over photon energy.", "The lowest plasmon is taken as the first energy at which ε₁ rises through zero with an ε₂ under 2, or under 5 if that zero is sharp. The strongest peak of energy loss can lie far higher. Over 8 eV ε₁ often grazes zero, so the plasmon can be many eV wide, and another zero could have counted. Its energy hasn't been tested against measurement."], "structure": {"cell": {"a": 8.219, "c": 5.516}, "sites": [["Hf", "6g", 0.238, 0, 0.25], ["Ti", "4d", "1/3", "2/3", 0], ["Sb", "6g", 0.6016, 0, 0.25]], "relaxed_in": "r²SCAN", "starting_structure": "a calculated one from the Alexandria database"}, "values": {"unscreened_plasma_energy_of_free_electrons_eV": 2.36, "least_unscreened_plasma_energy_over_polarisations_eV": 2.21, "polarisation_of_plasmon_and_onset": "along c", "lowest_plasmon_eV": 18.0, "interband_onset_eV": null, "reflectance_percent": {"450 nm": 46, "550 nm": 50, "633 nm": 49, "650 nm": 49}, "permittivity_at_633_nm": {"ε1": 4.6, "ε2": 18}, "interband_ε2": {"0.5 eV": 58, "0.75 eV": 39, "1 eV": 32, "1.25 eV": 28, "1.5 eV": 22, "2 eV": 18, "3 eV": 14, "5 eV": 11}, "colour_CIELAB": {"L*": 76, "a*": -1, "b*": 3, "C*": 4}, "sunlight_absorbed_by_an_opaque_piece_percent": 47, "daylight_through_a_10_nm_film_percent": 25, "width_of_hyperbolic_range_eV": 0.0, "absorption_of_a_small_sphere_in_water_um2_per_um3": {"400 to 700 nm": 14, "700 to 1350 nm": 5.5}, "mean_interband_ε2_from_800_to_2500_nm": 34}, "ground_state": {"method": "r²SCAN", "program": "dft", "energy_above_hull_meV_per_atom": 29, "magnetic_order": "none"}, "notes_on_the_results": {"notes": ["The free electrons' plasma energy is 2.36 eV (2.2 across c and 2.6 along c). The plasmon is given for light polarised along c, where the crystal conducts best. That polarisation's ε₁ first rises through zero at 0.46 eV, but with an ε₂ of 73 that is too damped to count as a plasmon. The lowest zero that is sharp, or has little loss, is the plasmon at 18.00 eV.", "Up to 8 eV, the mean ε₂ of the transitions between bands has a local peak of 14 at 5.3 eV. For light polarised along c, the ε₂ of the transitions between bands is already over 1 at 0.3 eV, the lowest energy that is looked at, so no onset is given. A clear window, in which it stays under 1 just above the plasmon, is looked for only where the plasmon lies under 5 eV.", "The absorption of a small sphere of it in water has no strong, clear peak between 0.5 and 5 eV, but rises to 36 μm² per μm³ by 5 eV. The sphere's plasmon needs ε₁ near −3.5 and a small ε₂.", "From 3.12 eV to 4.30 eV, ε₁ is negative for one polarisation and positive for another, and that is the widest of several such stretches. But to count as hyperbolic it has to be larger in size than ε₂ in both, and no such range is 0.05 eV wide. Within that stretch it comes nearest at 3.48 eV, where ε is 4.1 + 9.3i across c and −2.5 + 15i along c."]}, "run_times": {"this_property": ["r²SCAN single point with independent-particle optics (16 atoms, 216 k-points, 291 bands, k·p interpolation between the k-points): 2.4 min on 4 vCPUs (AMD EPYC)."]}}